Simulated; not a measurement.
{"formula": "C24H12", "space_group": "P2_1/c", "property": "spin–orbit splittings at the band edges", "method": {"name": "r²SCAN with spin–orbit coupling", "program": "dft", "known_error": "In our tests on 11 semiconductors with no atom heavier than tellurium, r²SCAN's split-off energies were typically 5% under the measured ones (in Carrier and Wei, arXiv:cond-mat/0403409), while its gaps are usually too narrow, and its spin splittings have had only one test against measurement (Sakano et al., arXiv:1205.3005)."}, "notes": ["The bands, and so the gap, were made self-consistent with spin–orbit coupling, with no atom moved.", "The crystal has an inversion, which with time reversal keeps every level twofold, so no band's spins are split.", "Coordinates of k are in the reciprocal axes of the conventional cell.", "The remaining notes are on the crystal's structure and ground state.", "In a crystal of molecules, the gap in r²SCAN+rVV10 was typically 35 to 45% narrower than by G₀W₀ in our tests."], "caution": "The crystal's structure or ground state is in some doubt; see the notes after the results.", "structure": {"cell": {"a": 9.894, "b": 4.621, "c": 15.777, "beta": 110.19}, "sites": [["C", "4e", 0.0201, 0.2083, 0.4395], ["C", "4e", 0.0401, 0.0818, 0.8795], ["C", "4e", 0.0825, 0.0436, 0.1857], ["C", "4e", 0.1212, 0.627, 0.0665], ["C", "4e", 0.1414, 0.0809, 0.5058], ["C", "4e", 0.1822, 0.0074, 0.8857], ["C", "4e", 0.2188, 0.5377, 0.6923], ["C", "4e", 0.2421, 0.7529, 0.1332], ["C", "4e", 0.2824, 0.161, 0.5113], ["C", "4e", 0.299, 0.1338, 0.9488], ["C", "4e", 0.3819, 0.6663, 0.138], ["C", "4e", 0.4016, 0.0337, 0.5792], ["H", "4e", 0.0666, 0.2058, 0.231], ["H", "4e", 0.1966, 0.6521, 0.339], ["H", "4e", 0.3114, 0.0608, 0.2428], ["H", "4e", 0.4069, 0.0777, 0.9517], ["H", "4e", 0.4737, 0.7661, 0.189], ["H", "4e", 0.5096, 0.0959, 0.5834]], "relaxed_in": "r²SCAN+rVV10", "starting_structure": "a measured one from the Crystallography Open Database"}, "values": {"r²SCAN_gap_without_the_coupling_eV": 2.51, "r²SCAN_gap_with_the_coupling_eV": 2.51, "valence_top_at": "near k = (0, 0.5, 0.17)", "conduction_bottom_at": "Γ", "valence_spin_splitting_meV": 0, "valence_spin_splitting_coefficient_α_eV_Å": 0, "conduction_spin_splitting_meV": 0, "conduction_spin_splitting_coefficient_α_eV_Å": 0}, "measured": ["Measured on C24H12 (P21/c): optical gap 2.8 eV (film, 100 nm, electron energy-loss spectroscopy)."], "ground_state": {"method": "r²SCAN+rVV10", "program": "dft", "energy_above_hull_meV_per_atom": 115, "magnetic_order": "none"}, "notes_on_the_results": {"notes": ["Without the coupling, neither edge is a threefold level that lies clear of the other bands, so no split-off energy is given.", "The remaining notes are on the crystal's structure and ground state.", "Its volume ends 5% smaller than in the measured structure from which it began. The calculation leaves out thermal and zero-point expansion.", "Learned potentials relaxed some other structures of this formula and put them higher, and DFT didn't calculate them, so one may still be lower."]}, "run_times": {"this_property": ["r²SCAN single point, 2 runs (72 atoms): 17 s (18 k-points) and 25 s (60 k-points) on 16 vCPUs (Intel Xeon).", "r²SCAN single point with band energies, 4 runs (72 atoms, 18 k-points): from 7 s (bands at 10 k-points) to 36 s (bands at 45 k-points) on 16 vCPUs, summing to 77 s.", "r²SCAN+SOC single point with band energies (72 atoms, 18 k-points, with a search for the band edges over many further k-points): 54 s on 16 vCPUs (Intel Xeon).", "Together these used 46 vCPU-minutes."]}}